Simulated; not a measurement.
{"formula": "TiPd2Zn3", "space_group": "P4mm", "property": "magnetic ground state among collinear orders", "method": {"name": "r²SCAN", "program": "dft", "known_error": "On metals with no moment on V to Ni or in an f shell in our tests, it told rightly whether a magnet has a net moment or is an antiferromagnet in 4 of 7, gave moments to 7 of 18 that have no magnetic order, and made weak magnets' moments several times too large. Its competing phases and elements may have used any of our builds. Put on one zero, their energies agreed within 0.13 meV per atom in nine of ten, but about one magnetic run in fifty ended in another state."}, "notes": ["The moments are spins alone, and a site's is that within a sphere whose radius is about 0.4 of its atom's shortest bond.", "r²SCAN can give a metal moments that are too large, or that the real one lacks, and can choose the wrong order."], "caution": "Some of these results are doubtful; see the notes after them.", "values": {"magnetic_order": "antiferromagnetic", "kind_of_order_is_decided_in_this_method": false, "net_moment_μB_per_formula_unit": 0.0, "site_moments_μB": {"Ti": [0.5, -0.5]}, "list_of_orders": [{"order": "parallel spins", "energy_meV_per_magnetic_atom": 0}, {"order": "the ground state's order (spins opposed in none of the Ti–Ti pairs at 3.18 Å, none at 4.50 Å and all at 8.61 Å)", "energy_meV_per_magnetic_atom": 3.0}, {"order": "spins opposed in 1/4 of the Ti–Ti pairs at 3.18 Å, half at 4.50 Å and none at 8.61 Å", "energy_meV_per_magnetic_atom": 14.3}, {"order": "spins opposed in half of the Ti–Ti pairs at 3.18 Å, half at 4.50 Å and none at 8.61 Å (0.4 μB on Ti)", "energy_meV_per_magnetic_atom": 30}]}, "structure": {"cell": {"a": 3.18, "c": 8.608}, "sites": [["Ti", "1a", 0, 0, 0], ["Pd", "1a", 0, 0, 0.3402], ["Pd", "1b", 0.5, 0.5, 0.8338], ["Zn", "1a", 0, 0, 0.6645], ["Zn", "1b", 0.5, 0.5, 0.1801], ["Zn", "1b", 0.5, 0.5, 0.5008]], "relaxed_in": "r²SCAN", "starting_structure": "a calculated one from the Open Quantum Materials Database"}, "ground_state": {"method": "r²SCAN", "program": "dft", "energy_above_hull_meV_per_atom": 73}, "notes_on_the_results": {"notes": ["By their coarse meshes of k-points, the list's energies can be several meV off.", "In a separate calculation of its elastic constants at 0 K, a strain lowered the structure's energy, so it came out mechanically unstable. These values are for it undistorted.", "The magnetic order is undecided, since the lowest states are too close to rank with confidence. One of them has a net moment of 0.7 μB per formula unit, and the values are for another. Spins are parallel out to 7.11 Å, and opposed in all of the Ti–Ti pairs at 8.61 Å and in none at 9.00 Å. The spins form alternating (001) layers, 8.6 Å apart.", "This is the lowest state found from nine collinear starts. The list's distances and energies, per Ti, are from rougher runs with fewer k-points, on the structure relaxed from parallel spins. With the full k-points, and relaxed only where that promised a gain, this state lies 1.5 meV per Ti below parallel spins. Relaxing this order promised next to no gain, so its structure is the one to which the parallel start relaxed. The list leaves out further states, from +39 up."]}}